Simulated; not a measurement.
{"formula": "Pd4AuSe8", "space_group": "F-43m", "property": "optical response and colour of a metal", "method": {"name": "r²SCAN", "program": "dft", "known_error": "In our tests on 21 metals, its reflectance near 633 nm missed the measured one by 4 percentage points in the median, but by 19 to 28 in copper, TiN and AuAl₂, and in an earlier test by 38 in VN."}, "notes": ["The spectrum is that of independent particles, without local fields or spin–orbit coupling. The free electrons' damping isn't calculated, but taken as 0.1 eV. The transitions between bands are smeared by 0.1 eV, and their lifetimes, which would smooth peaks and dips, are left out.", "A reflectance is a flat surface's at normal incidence, and the colour is that of its mirror reflection in daylight. They and ε are means over polarisations. The film is free-standing and has that mean ε, and the sunlight is AM1.5G. The sphere is far smaller than the wavelength, and a value for a range is a mean over photon energy. The dip is the lowest clear local minimum from 390 to 750 nm, and its place is only rough.", "The lowest plasmon is taken as the first energy at which ε₁ rises through zero with an ε₂ under 2, or under 5 if that zero is sharp. The strongest peak of energy loss can lie far higher. Over 8 eV ε₁ often grazes zero, so the plasmon can be many eV wide, and another zero could have counted. Its energy hasn't been tested against measurement."], "values": {"unscreened_plasma_energy_of_free_electrons_eV": 2.28, "lowest_plasmon_eV": 18.25, "interband_onset_eV": null, "reflectance_percent": {"450 nm": 48, "550 nm": 53, "633 nm": 52, "650 nm": 52}, "permittivity_at_633_nm": {"ε1": 3.8, "ε2": 21}, "dip_in_reflectance": {"wavelength_nm": 460, "reflectance_percent": 48}, "interband_ε2": {"0.5 eV": 5.5, "0.75 eV": 12, "1 eV": 27, "1.25 eV": 19, "1.5 eV": 21, "2 eV": 21, "3 eV": 14, "5 eV": 3.9}, "colour_CIELAB": {"L*": 78, "a*": -1, "b*": 3, "C*": 3}, "sunlight_absorbed_by_an_opaque_piece_percent": 49, "daylight_through_a_10_nm_film_percent": 24, "absorption_of_a_small_sphere_in_water_um2_per_um3": {"400 to 700 nm": 16, "700 to 1350 nm": 4.6}, "mean_interband_ε2_from_800_to_2500_nm": 18}, "structure": {"cell": {"a": 10.588}, "sites": [["Au", "4a", 0, 0, 0], ["Pd", "16e", 0.3779, 0.3779, 0.3779], ["Se", "16e", 0.1387, 0.1387, 0.1387], ["Se", "16e", 0.6145, 0.6145, 0.6145]], "relaxed_in": "r²SCAN", "starting_structure": "a guess, made by putting other elements into a known structure and scaling its cell"}, "ground_state": {"method": "r²SCAN", "program": "dft", "energy_above_hull_meV_per_atom": 49, "magnetic_order": "none"}, "notes_on_the_results": {"notes": ["The mean ε₁ first rises through zero at 0.48 eV, but with an ε₂ of 9.9 that is too damped to count as a plasmon. The lowest zero that is sharp, or has little loss, is the plasmon at 18.25 eV.", "Up to 8 eV, the mean ε₂ of the transitions between bands has local peaks of 29 at 1.1 eV, 21 at 1.7 eV and 4.8 at 4.3 eV. It is already over 1 at 0.3 eV, the lowest energy that is looked at, so no onset is given. A clear window, in which it stays under 1 just above the plasmon, is looked for only where the plasmon lies under 5 eV.", "Between 0.5 and 5 eV, a small sphere of it in water absorbs with its most prominent peak at 3.81 eV, where its cross-section for each volume is 118 μm² per μm³ and ε is −2.8 + 3.3i. The sphere's plasmon needs ε₁ near −3.5 and a small ε₂."]}, "run_times": {"this_property": ["r²SCAN single point with independent-particle optics (13 atoms, 6×6×6 k-mesh, 217 bands, k·p interpolation between the k-points): 83 s on 4 vCPUs (AMD EPYC)."]}}